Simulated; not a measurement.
{"formula": "Li4CuH5", "space_group": "R-3m", "property": "Bader charges", "method": {"name": "r²SCAN, with Bader's analysis of the density", "program": "our DFT code", "known_error": "In our tests on over 100 crystals, our DFT code's and VASP's mean charges of an element differed by 0.01 e in the median, and by about 0.3 e at most, in perchlorates, where our DFT code's match a calculation with all the electrons."}, "notes": ["Sites are numbered by element in the order of the structure's list, and are given only where an element's atoms differ by 0.05 e or more.", "A Bader charge is not an oxidation state: in a salt it's usually smaller, and in an alloy it also counts how the atoms share the space.", "Our own script averages the atoms' charges, and gives any maximum of the density on a bond between two like atoms of a non-metal or metalloid to those atoms.", "The remaining notes are on the crystal's structure and ground state.", "The gap in r²SCAN is typically 20 to 30% too narrow, by our tests."], "values": {"mean_charges_e": {"Li": 0.87, "Cu": 0.33, "H": -0.76}, "charges_of_unlike_sites_e": {"H1": -0.87, "H2": -0.88, "H3": -0.58}, "mean_basin_volumes_Å3": {"Li": 3.3, "Cu": 12.4, "H": 10.3}}, "structure": {"cell": {"a": 2.789, "c": 34.445}, "sites": [["Li", "6c", 0, 0, 0.2003], ["Li", "6c", 0, 0, 0.3991], ["Cu", "3a", 0, 0, 0], ["H", "3b", 0, 0, 0.5], ["H", "6c", 0, 0, 0.0993], ["H", "6c", 0, 0, 0.3034]], "relaxed_in": "r²SCAN", "starting_structure": "a calculated one from the Alexandria database"}, "ground_state": {"method": "r²SCAN", "program": "our DFT code", "energy_above_hull_meV_per_atom": 62, "magnetic_order": "none"}, "run_times": {"this_property": ["Our DFT code, r²SCAN single point with Bader charges (10 atoms, 675 k-points): 9 s on 4 vCPUs (Intel Xeon)."]}}